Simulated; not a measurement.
{"material": "amorphous TiO₂ on SiGe", "family": "amorphous insulators on silicon, germanium and other cubic channels", "design": {"channel": "SiGe", "host": "Ti", "guest": null, "share": 0.2, "nitrogen": 0}, "what": "one periodic stack of amorphous TiO₂ and SiGe(001), with two interfaces", "formula": "Ti40Ge44O96Si44", "method": "A stack is periodic, with two abrupt interfaces on SiGe(001), and has no native oxide, interlayer, hydrogen or fixed charge. The insulator has just enough extra anions to take the electrons of the faces' cut bonds. The channel is an unstrained, ordered cell of eight atoms, and not a random alloy. The insulator was melted and quenched between the faces by the learned potential PET-MAD, with every mass set to 25 u, under restraints that keep the channel whole, its back bonds free of anions, the anions apart and the film unpolarised. Then r²SCAN relaxed it for up to about eight steps at one k-point, with the channel's inner planes held, and lined up the two sides by the potentials at their atoms. The insulator's edges are medians over 6 cells of the glass alone, which PET-MAD quenched and r²SCAN relaxed. They are from PBE0 with 1/ε∞ of exact exchange, in one snapshot of PET-MAD's zero-point and 300 K vibrations. The channel's edges are HSE06's at r²SCAN's lattice, with the valence edge raised as spin–orbit coupling raises r²SCAN's. The code is our DFT code, but for the channel's lattice and spin–orbit shift and the glass's ε∞, which are VASP's.", "check_against_measurements": {"summary": "This method failed its check, against internal photoemission from one group on 12 channels and photoemission from seven groups on silicon. Between channels, a change in the insulator's conduction edge over the channel's valence edge was 0.68 eV off (root mean square), where 0.5 was allowed and predicting no change gives 0.70. A change of insulator was 0.69 eV off for electrons, against 0.64, and 0.87 for holes, against 0.92. Without silica, both were about twice as far off as predicting no change. Against internal photoemission, the conduction edges of insulators other than silica lay 0.5 eV too low on silicon, on average, and 0.5 eV too high on germanium. Barriers for holes were 0.7 eV too high on average, and Al₂O₃'s and HfO₂'s on silicon 0.9 to 2.3 eV too high. Nine of the alloy channels weren't compared, SiGe among them. The channel's gap, which the barrier for electrons subtracts, is unchecked, as are the density, the permittivity and the bonds.", "properties": {}}, "caveats": ["The potential feels no long-range field, and it sets where the ions near the interface end up, and so the interface's dipole. Melting eight pairs again in r²SCAN moved their mean barriers by up to 0.7 eV, and the standard errors leave that out.", "A stack has a gap if r²SCAN gives it over 0.3 eV at its one k-point. The others are averaged in, and the mean is unsound if they are the majority.", "By our own rule, a cell is partly crystallised if its cations' strongest Bragg peak is over half a perfect crystal's. Glassy ones have 0.15 to 0.4 of it, and some lie between.", "The hybrid's gaps of these glasses can miss those of real films by about 2 eV either way. Silica's is 9.9 eV against a measured 8.9 (Afanas'ev and Stesmans, 2000)."], "this_stack": {"electron_barrier_ev": 0.29, "hole_barrier_ev": 3.49, "r2scan_gap_at_one_k_point_ev": 0.514}, "mean_of_all_stacks": {"electron_barrier_ev": 0.527, "hole_barrier_ev": 3.253, "percent_with_a_gap": 90.0}, "partly_crystallised": false, "strongest_bragg_peak_of_the_cations": 0.221, "mean_atom_of_the_channel_faces": {"bonds_to_insulator_anions": 2.0, "bonds_to_insulator_cations": 0.0, "bonds_along_the_face": 0.0, "share_with_under_four_bonds": 0.0}, "largest_force_left_ev_angstrom": 0.453, "quench_ps": 13.8, "structure_from_learned_potential": {"lattice_angstrom": [[11.106, 0.0, 0.0], [0.0, 11.106, 0.0], [0.0, 0.0, 32.428]], "sites_fractional": [["Si", 0.0269, 0.0085, 0.4312], ["Ge", 0.2281, 0.2245, 0.4263], ["Si", 0.0314, 0.5264, 0.4257], ["Ge", 0.2409, 0.7369, 0.4234], ["Si", 0.5267, 0.0145, 0.4291], ["Ge", 0.7265, 0.2344, 0.4281], ["Si", 0.5087, 0.5284, 0.423], ["Ge", 0.7315, 0.7346, 0.4259], ["Si", 0.1201, 0.3737, 0.385], ["Ge", 0.3818, 0.1178, 0.3865], ["Si", 0.1217, 0.8787, 0.3839], ["Ge", 0.3771, 0.6277, 0.3791], ["Si", 0.6153, 0.3771, 0.3857], ["Ge", 0.8838, 0.1221, 0.3896], ["Si", 0.6249, 0.8808, 0.3839], ["Ge", 0.8823, 0.6243, 0.3852], ["Si", 0.9994, 0.2485, 0.3435], ["Ge", 0.2498, 0.0004, 0.3424], ["Si", 0.0021, 0.7515, 0.3423], ["Ge", 0.2454, 0.4968, 0.3416], ["Si", 0.4998, 0.2489, 0.3431], ["Ge", 0.7532, 0.0049, 0.3434], ["Si", 0.5057, 0.7549, 0.3412], ["Ge", 0.7473, 0.499, 0.3435], ["Si", 0.1223, 0.125, 0.2997], ["Ge", 0.3778, 0.375, 0.2997], ["Si", 0.1223, 0.625, 0.2997], ["Ge", 0.3778, 0.875, 0.2997], ["Si", 0.6223, 0.125, 0.2997], ["Ge", 0.8778, 0.375, 0.2997], ["Si", 0.6223, 0.625, 0.2997], ["Ge", 0.8778, 0.875, 0.2997], ["Si", 0.0027, 0.0, 0.2569], ["Ge", 0.2472, 0.25, 0.2569], ["Si", 0.0027, 0.5, 0.2569], ["Ge", 0.2472, 0.75, 0.2569], ["Si", 0.5027, 0.0, 0.2569], ["Ge", 0.7472, 0.25, 0.2569], ["Si", 0.5027, 0.5, 0.2569], ["Ge", 0.7472, 0.75, 0.2569], ["Si", 0.1223, 0.375, 0.214], ["Ge", 0.3778, 0.125, 0.214], ["Si", 0.1223, 0.875, 0.214], ["Ge", 0.3778, 0.625, 0.214], ["Si", 0.6223, 0.375, 0.214], ["Ge", 0.8778, 0.125, 0.214], ["Si", 0.6223, 0.875, 0.214], ["Ge", 0.8778, 0.625, 0.214], ["Si", 0.0027, 0.25, 0.1712], ["Ge", 0.2472, 0.0, 0.1712], ["Si", 0.0027, 0.75, 0.1712], ["Ge", 0.2472, 0.5, 0.1712], ["Si", 0.5027, 0.25, 0.1712], ["Ge", 0.7472, 0.0, 0.1712], ["Si", 0.5027, 0.75, 0.1712], ["Ge", 0.7472, 0.5, 0.1712], ["Si", 0.1223, 0.125, 0.1284], ["Ge", 0.3778, 0.375, 0.1284], ["Si", 0.1223, 0.625, 0.1284], ["Ge", 0.3778, 0.875, 0.1284], ["Si", 0.6223, 0.125, 0.1284], ["Ge", 0.8778, 0.375, 0.1284], ["Si", 0.6223, 0.625, 0.1284], ["Ge", 0.8778, 0.875, 0.1284], ["Si", 0.0021, 0.0017, 0.084], ["Ge", 0.2466, 0.2503, 0.0832], ["Si", 0.0031, 0.4994, 0.086], ["Ge", 0.2483, 0.7485, 0.086], ["Si", 0.4999, 0.0052, 0.0862], ["Ge", 0.7525, 0.2443, 0.0855], ["Si", 0.5043, 0.4997, 0.0847], ["Ge", 0.7465, 0.7496, 0.0838], ["Si", 0.1165, 0.3756, 0.0408], ["Ge", 0.3854, 0.132, 0.0406], ["Si", 0.122, 0.872, 0.0433], ["Ge", 0.3827, 0.6294, 0.0425], ["Si", 0.6256, 0.3684, 0.0445], ["Ge", 0.8847, 0.1289, 0.0386], ["Si", 0.6169, 0.8812, 0.0437], ["Ge", 0.8825, 0.6233, 0.0427], ["Si", 0.9837, 0.2749, 0.9934], ["Ge", 0.2707, 0.98, 0.0028], ["Si", 0.0215, 0.7307, 0.0005], ["Ge", 0.2293, 0.5257, 0.0015], ["Si", 0.5282, 0.2398, 0.997], ["Ge", 0.7255, 0.0221, 0.9997], ["Si", 0.4795, 0.7788, 0.0005], ["Ge", 0.7701, 0.4733, 0.0023], ["O", 0.2323, 0.9832, 0.7116], ["O", 0.4759, 0.3178, 0.9594], ["O", 0.7472, 0.9542, 0.654], ["Ti", 0.9098, 0.9381, 0.6698], ["Ti", 0.6141, 0.9128, 0.7414], ["O", 0.1738, 0.826, 0.7771], ["O", 0.1581, 0.4888, 0.6072], ["O", 0.8314, 0.4617, 0.5428], ["O", 0.8325, 0.3122, 0.7281], ["O", 0.8045, 0.7354, 0.8102], ["O", 0.1241, 0.1114, 0.4445], ["Ti", 0.2198, 0.6254, 0.5731], ["O", 0.6063, 0.6338, 0.43], ["O", 0.3714, 0.6372, 0.5912], ["Ti", 0.6052, 0.9838, 0.6311], ["Ti", 0.1147, 0.9576, 0.7525], ["Ti", 0.7322, 0.1947, 0.7067], ["O", 0.0071, 0.866, 0.56], ["Ti", 0.5212, 0.6847, 0.607], ["O", 0.1194, 0.303, 0.8395], ["O", 0.9903, 0.891, 0.7174], ["O", 0.0573, 0.6118, 0.5422], ["O", 0.1463, 0.0815, 0.8704], ["O", 0.7542, 0.8281, 0.7327], ["Ti", 0.8795, 0.8715, 0.5131], ["O", 0.286, 0.2826, 0.4728], ["Ti", 0.4962, 0.2382, 0.6677], ["O", 0.5048, 0.5107, 0.9034], ["O", 0.2877, 0.2584, 0.912], ["O", 0.5532, 0.8438, 0.6085], ["Ti", 0.4753, 0.5601, 0.8463], ["O", 0.6814, 0.3296, 0.5757], ["O", 0.3062, 0.7797, 0.4705], ["O", 0.4782, 0.9415, 0.4682], ["Ti", 0.681, 0.3799, 0.5174], ["Ti", 0.6218, 0.6275, 0.9243], ["O", 0.9639, 0.8961, 0.8882], ["Ti", 0.8862, 0.7795, 0.7641], ["O", 0.5144, 0.6319, 0.6591], ["O", 0.9082, 0.7962, 0.638], ["O", 0.6224, 0.1369, 0.9821], ["Ti", 0.0368, 0.1241, 0.6001], ["O", 0.9456, 0.7887, 0.9639], ["O", 0.2767, 0.6359, 0.7329], ["Ti", 0.226, 0.41, 0.8196], ["O", 0.2919, 0.3305, 0.774], ["O", 0.6478, 0.5978, 0.5818], ["Ti", 0.7435, 0.1911, 0.5989], ["O", 0.9257, 0.1139, 0.8417], ["O", 0.2825, 0.4822, 0.9523], ["O", 0.7565, 0.2975, 0.4773], ["O", 0.4763, 0.8105, 0.7394], ["O", 0.0031, 0.1055, 0.7665], ["O", 0.1435, 0.5458, 0.8092], ["O", 0.5247, 0.3265, 0.5133], ["Ti", 0.0096, 0.4247, 0.6341], ["O", 0.5918, 0.313, 0.7069], ["O", 0.2787, 0.476, 0.5392], ["O", 0.1387, 0.2266, 0.7097], ["Ti", 0.1958, 0.3559, 0.5723], ["Ti", 0.9823, 0.4797, 0.5228], ["O", 0.8205, 0.736, 0.5529], ["Ti", 0.1626, 0.8788, 0.5842], ["O", 0.9693, 0.4738, 0.4667], ["Ti", 0.3327, 0.0865, 0.5804], ["O", 0.1233, 0.6371, 0.9844], ["O", 0.4387, 0.1128, 0.6276], ["O", 0.0678, 0.3453, 0.5385], ["Ti", 0.9822, 0.2188, 0.7293], ["O", 0.5736, 0.4461, 0.8221], ["Ti", 0.9345, 0.4737, 0.7397], ["O", 0.3171, 0.2464, 0.5629], ["O", 0.8667, 0.3399, 0.6235], ["O", 0.5877, 0.6606, 0.7927], ["O", 0.6492, 0.0721, 0.5838], ["O", 0.1599, 0.0586, 0.5683], ["O", 0.3821, 0.1652, 0.7028], ["O", 0.6982, 0.4799, 0.6539], ["Ti", 0.6756, 0.6756, 0.5261], ["O", 0.7638, 0.9562, 0.9525], ["O", 0.7608, 0.707, 0.909], ["O", 0.9759, 0.9236, 0.4666], ["Ti", 0.4295, 0.6667, 0.756], ["Ti", 0.6357, 0.5162, 0.7762], ["Ti", 0.1632, 0.6625, 0.7706], ["Ti", 0.8429, 0.8423, 0.9232], ["O", 0.5192, 0.5282, 0.7341], ["O", 0.743, 0.9103, 0.8655], ["O", 0.787, 0.5285, 0.7581], ["O", 0.1269, 0.7297, 0.6089], ["O", 0.3906, 0.9933, 0.5423], ["O", 0.3664, 0.6354, 0.8079], ["O", 0.8778, 0.3686, 0.981], ["Ti", 0.2623, 0.1972, 0.7437], ["O", 0.2222, 0.0349, 0.9549], ["O", 0.3753, 0.869, 0.9846], ["O", 0.0007, 0.4568, 0.6868], ["O", 0.6116, 0.9035, 0.797], ["O", 0.66, 0.1769, 0.652], ["O", 0.0189, 0.3644, 0.7645], ["Ti", 0.3778, 0.3841, 0.5021], ["O", 0.6632, 0.0767, 0.7356], ["O", 0.506, 0.9595, 0.6824], ["O", 0.6514, 0.5345, 0.5009], ["O", 0.1349, 0.6221, 0.4381], ["Ti", 0.9491, 0.7256, 0.5913], ["Ti", 0.6648, 0.7915, 0.8341], ["Ti", 0.0811, 0.1508, 0.8258], ["O", 0.7624, 0.7579, 0.4794], ["O", 0.697, 0.5211, 0.9575], ["Ti", 0.3789, 0.3953, 0.9207], ["O", 0.4255, 0.4885, 0.4617], ["O", 0.9597, 0.8979, 0.7949], ["O", 0.7894, 0.9834, 0.5196], ["Ti", 0.1716, 0.1511, 0.921], ["O", 0.8901, 0.139, 0.5796], ["O", 0.9976, 0.6462, 0.7509], ["Ti", 0.7704, 0.4698, 0.6033], ["Ti", 0.4035, 0.851, 0.5086], ["O", 0.5608, 0.6982, 0.8682], ["O", 0.3399, 0.445, 0.8595], ["O", 0.1009, 0.2717, 0.6171], ["Ti", 0.5542, 0.4824, 0.6785], ["O", 0.5279, 0.7523, 0.5265], ["O", 0.8848, 0.1201, 0.6916], ["O", 0.2086, 0.0915, 0.7845], ["O", 0.5454, 0.7223, 0.9609], ["O", 0.2546, 0.796, 0.5488], ["Ti", 0.8912, 0.9565, 0.8444], ["O", 0.0494, 0.2224, 0.953], ["O", 0.9173, 0.5565, 0.6113], ["Ti", 0.3527, 0.0079, 0.673], ["O", 0.62, 0.1197, 0.4412], ["O", 0.0297, 0.0028, 0.637], ["O", 0.2821, 0.9539, 0.623], ["O", 0.452, 0.3812, 0.6487]]}, "structure_after_r2scan": {"lattice_angstrom": [[11.106, 0.0, 0.0], [0.0, 11.106, 0.0], [0.0, 0.0, 32.428]], "sites_fractional": [["Si", 0.0246, 0.0076, 0.4314], ["Ge", 0.2248, 0.2229, 0.427], ["Si", 0.0303, 0.5241, 0.4252], ["Ge", 0.2368, 0.7327, 0.4221], ["Si", 0.5276, 0.016, 0.4288], ["Ge", 0.7241, 0.2361, 0.4288], ["Si", 0.508, 0.5278, 0.4227], ["Ge", 0.7284, 0.7331, 0.4269], ["Si", 0.1198, 0.3712, 0.3854], ["Ge", 0.3795, 0.1187, 0.3876], ["Si", 0.1199, 0.8774, 0.3846], ["Ge", 0.3758, 0.6265, 0.3788], ["Si", 0.6149, 0.376, 0.3863], ["Ge", 0.8813, 0.1236, 0.3909], ["Si", 0.6248, 0.8794, 0.3849], ["Ge", 0.8804, 0.6253, 0.3861], ["Si", 0.9979, 0.2475, 0.3434], ["Ge", 0.2489, 0.9991, 0.3425], ["Si", 0.0007, 0.7511, 0.3422], ["Ge", 0.2441, 0.4948, 0.3411], ["Si", 0.4988, 0.2485, 0.3431], ["Ge", 0.7522, 0.004, 0.3435], ["Si", 0.505, 0.7545, 0.3411], ["Ge", 0.7467, 0.4984, 0.3436], ["Si", 0.1223, 0.125, 0.2997], ["Ge", 0.3778, 0.375, 0.2997], ["Si", 0.1223, 0.625, 0.2997], ["Ge", 0.3778, 0.875, 0.2997], ["Si", 0.6223, 0.125, 0.2997], ["Ge", 0.8778, 0.375, 0.2997], ["Si", 0.6223, 0.625, 0.2997], ["Ge", 0.8778, 0.875, 0.2997], ["Si", 0.0027, 0.0, 0.2569], ["Ge", 0.2472, 0.25, 0.2569], ["Si", 0.0027, 0.5, 0.2569], ["Ge", 0.2472, 0.75, 0.2569], ["Si", 0.5027, 0.0, 0.2569], ["Ge", 0.7472, 0.25, 0.2569], ["Si", 0.5027, 0.5, 0.2569], ["Ge", 0.7472, 0.75, 0.2569], ["Si", 0.1223, 0.375, 0.214], ["Ge", 0.3778, 0.125, 0.214], ["Si", 0.1223, 0.875, 0.214], ["Ge", 0.3778, 0.625, 0.214], ["Si", 0.6223, 0.375, 0.214], ["Ge", 0.8778, 0.125, 0.214], ["Si", 0.6223, 0.875, 0.214], ["Ge", 0.8778, 0.625, 0.214], ["Si", 0.0027, 0.25, 0.1712], ["Ge", 0.2472, 0.0, 0.1712], ["Si", 0.0027, 0.75, 0.1712], ["Ge", 0.2472, 0.5, 0.1712], ["Si", 0.5027, 0.25, 0.1712], ["Ge", 0.7472, 0.0, 0.1712], ["Si", 0.5027, 0.75, 0.1712], ["Ge", 0.7472, 0.5, 0.1712], ["Si", 0.1223, 0.125, 0.1284], ["Ge", 0.3778, 0.375, 0.1284], ["Si", 0.1223, 0.625, 0.1284], ["Ge", 0.3778, 0.875, 0.1284], ["Si", 0.6223, 0.125, 0.1284], ["Ge", 0.8778, 0.375, 0.1284], ["Si", 0.6223, 0.625, 0.1284], ["Ge", 0.8778, 0.875, 0.1284], ["Si", 0.0033, 0.9998, 0.0846], ["Ge", 0.2477, 0.2492, 0.084], ["Si", 0.0033, 0.4977, 0.0859], ["Ge", 0.2514, 0.7457, 0.0867], ["Si", 0.502, 0.0016, 0.0863], ["Ge", 0.7542, 0.2417, 0.0861], ["Si", 0.5047, 0.498, 0.0855], ["Ge", 0.7479, 0.748, 0.0845], ["Si", 0.1185, 0.3726, 0.0409], ["Ge", 0.3844, 0.1283, 0.0416], ["Si", 0.1249, 0.8696, 0.0448], ["Ge", 0.3833, 0.6242, 0.0424], ["Si", 0.6247, 0.3652, 0.0459], ["Ge", 0.8853, 0.1243, 0.0388], ["Si", 0.6179, 0.8748, 0.0433], ["Ge", 0.8805, 0.6206, 0.0426], ["Si", 0.9837, 0.2721, 0.9953], ["Ge", 0.2726, 0.9752, 0.0044], ["Si", 0.0265, 0.7267, 0.0037], ["Ge", 0.2309, 0.5206, 0.0015], ["Si", 0.5285, 0.2341, 0.9995], ["Ge", 0.7256, 0.0173, 0.0013], ["Si", 0.4788, 0.7723, 0.0008], ["Ge", 0.7685, 0.4662, 0.004], ["O", 0.2383, 0.9956, 0.7165], ["O", 0.4713, 0.307, 0.961], ["O", 0.7279, 0.9593, 0.6583], ["Ti", 0.8863, 0.9464, 0.6791], ["Ti", 0.6277, 0.9146, 0.7436], ["O", 0.2295, 0.8227, 0.7819], ["O", 0.1517, 0.4963, 0.608], ["O", 0.8248, 0.4712, 0.5444], ["O", 0.7627, 0.3145, 0.7416], ["O", 0.8251, 0.7683, 0.811], ["O", 0.1231, 0.1087, 0.446], ["Ti", 0.2125, 0.6245, 0.5701], ["O", 0.603, 0.6338, 0.4328], ["O", 0.3626, 0.6379, 0.5914], ["Ti", 0.5891, 0.982, 0.6313], ["Ti", 0.1374, 0.9348, 0.7594], ["Ti", 0.6901, 0.198, 0.7111], ["O", 0.9966, 0.8719, 0.5614], ["Ti", 0.5113, 0.6787, 0.609], ["O", 0.1062, 0.289, 0.8387], ["O", 0.0053, 0.8955, 0.7219], ["O", 0.052, 0.6086, 0.5403], ["O", 0.1399, 0.0724, 0.8735], ["O", 0.7847, 0.8631, 0.7322], ["Ti", 0.8736, 0.8742, 0.5132], ["O", 0.2807, 0.2818, 0.4745], ["Ti", 0.4665, 0.239, 0.658], ["O", 0.5099, 0.4888, 0.9001], ["O", 0.2836, 0.2555, 0.9099], ["O", 0.5414, 0.8384, 0.6114], ["Ti", 0.4953, 0.5283, 0.8437], ["O", 0.6822, 0.3304, 0.5766], ["O", 0.3084, 0.7757, 0.4688], ["O", 0.4806, 0.944, 0.4692], ["Ti", 0.6709, 0.3811, 0.5187], ["Ti", 0.62, 0.6117, 0.9261], ["O", 0.9645, 0.8552, 0.8894], ["Ti", 0.919, 0.7953, 0.7633], ["O", 0.501, 0.6244, 0.6614], ["O", 0.9021, 0.814, 0.643], ["O", 0.6244, 0.1339, 0.9841], ["Ti", 0.0247, 0.1341, 0.6079], ["O", 0.9504, 0.7933, 0.9686], ["O", 0.3156, 0.6318, 0.7318], ["Ti", 0.2269, 0.3775, 0.8165], ["O", 0.2783, 0.2986, 0.7704], ["O", 0.6424, 0.5992, 0.5847], ["Ti", 0.7274, 0.1855, 0.5998], ["O", 0.914, 0.0761, 0.853], ["O", 0.2886, 0.4784, 0.9517], ["O", 0.7486, 0.3012, 0.4789], ["O", 0.5168, 0.7951, 0.7305], ["O", 0.9461, 0.141, 0.7809], ["O", 0.1646, 0.5197, 0.799], ["O", 0.5147, 0.3284, 0.5168], ["Ti", 0.0103, 0.4409, 0.6377], ["O", 0.5411, 0.3037, 0.7027], ["O", 0.2697, 0.477, 0.5394], ["O", 0.0871, 0.2172, 0.716], ["Ti", 0.1853, 0.3581, 0.5737], ["Ti", 0.9753, 0.479, 0.5219], ["O", 0.8114, 0.7447, 0.5568], ["Ti", 0.1565, 0.8754, 0.5802], ["O", 0.9657, 0.4704, 0.4661], ["Ti", 0.3136, 0.0857, 0.5779], ["O", 0.1252, 0.6332, 0.9852], ["O", 0.4306, 0.1022, 0.6211], ["O", 0.0572, 0.3453, 0.5408], ["Ti", 0.9297, 0.2367, 0.741], ["O", 0.6067, 0.4355, 0.8175], ["Ti", 0.9819, 0.5204, 0.7453], ["O", 0.3037, 0.2463, 0.5644], ["O", 0.8726, 0.3543, 0.6262], ["O", 0.6241, 0.6463, 0.7871], ["O", 0.6403, 0.0639, 0.5833], ["O", 0.1395, 0.062, 0.574], ["O", 0.3284, 0.1802, 0.6868], ["O", 0.6891, 0.4679, 0.6534], ["Ti", 0.671, 0.6786, 0.5279], ["O", 0.7646, 0.952, 0.9535], ["O", 0.7629, 0.6902, 0.9199], ["O", 0.9736, 0.9242, 0.4679], ["Ti", 0.4758, 0.6544, 0.7505], ["Ti", 0.6803, 0.4984, 0.7709], ["Ti", 0.2367, 0.6568, 0.7782], ["Ti", 0.8422, 0.8294, 0.9282], ["O", 0.5571, 0.5126, 0.7324], ["O", 0.7383, 0.8845, 0.8705], ["O", 0.827, 0.5633, 0.7538], ["O", 0.1164, 0.7349, 0.6076], ["O", 0.3592, 0.9875, 0.5393], ["O", 0.3941, 0.6314, 0.8036], ["O", 0.8783, 0.3659, 0.9823], ["Ti", 0.2252, 0.1773, 0.7363], ["O", 0.2261, 0.0335, 0.9562], ["O", 0.3768, 0.8655, 0.9855], ["O", 0.012, 0.4794, 0.6909], ["O", 0.6082, 0.8928, 0.7983], ["O", 0.6412, 0.1806, 0.6511], ["O", 0.9862, 0.3791, 0.7682], ["Ti", 0.3711, 0.3883, 0.5016], ["O", 0.6214, 0.0782, 0.7403], ["O", 0.4852, 0.9717, 0.6809], ["O", 0.6416, 0.5366, 0.5038], ["O", 0.1339, 0.6181, 0.4398], ["Ti", 0.9376, 0.7402, 0.5959], ["Ti", 0.6701, 0.7809, 0.8332], ["Ti", 0.0557, 0.1345, 0.8301], ["O", 0.7598, 0.7561, 0.4814], ["O", 0.682, 0.5006, 0.9597], ["Ti", 0.3809, 0.3826, 0.9215], ["O", 0.4227, 0.4887, 0.4615], ["O", 0.001, 0.9006, 0.7984], ["O", 0.786, 0.9881, 0.5197], ["Ti", 0.1694, 0.1455, 0.9225], ["O", 0.8806, 0.144, 0.5852], ["O", 0.0422, 0.6776, 0.7584], ["Ti", 0.7731, 0.4725, 0.6029], ["Ti", 0.4015, 0.8502, 0.5059], ["O", 0.5815, 0.669, 0.8654], ["O", 0.3531, 0.4257, 0.8509], ["O", 0.0978, 0.2826, 0.6211], ["Ti", 0.5453, 0.47, 0.6743], ["O", 0.525, 0.7555, 0.5281], ["O", 0.842, 0.1291, 0.7022], ["O", 0.1697, 0.0813, 0.7848], ["O", 0.5351, 0.7088, 0.96], ["O", 0.2412, 0.784, 0.5451], ["Ti", 0.8915, 0.9174, 0.8469], ["O", 0.0491, 0.2185, 0.9545], ["O", 0.912, 0.5706, 0.6143], ["Ti", 0.3352, 0.0113, 0.6697], ["O", 0.6197, 0.1205, 0.4429], ["O", 0.001, 0.0327, 0.6499], ["O", 0.266, 0.9482, 0.6217], ["O", 0.4464, 0.3832, 0.6368]]}, "definitions": "The barrier for holes is the channel's valence edge less the insulator's, and that for electrons is the insulator's conduction edge less the channel's. By our own rule, the glass's valence edge passes over one filled level for every 20 anions, which in oxides usually puts it 0.2 to 0.7 eV under the highest, and with nitrogen can put it further. Its conduction edge passes over up to as many empty levels that are spread over fewer than ten atoms.", "run_times": ["r²SCAN and HSE06 on the channel's crystal in our DFT code (8 atoms): 40 s on 16 vCPUs (AMD EPYC).", "melt, quench and vibrations of the glass with PET-MAD, 6 runs (105 atoms): 1,273 to 3,228 s each on 4 vCPUs (AMD EPYC, Intel Xeon).", "r²SCAN relaxation of the glass in our DFT code, 6 runs (105 atoms): 143 to 1,404 s each on 16 vCPUs (AMD EPYC, Intel Xeon).", "levels of the glass in our DFT code, once with HSE06 and twice with dielectric-dependent PBE0, 6 runs (105 atoms): 282 to 732 s each on 16 vCPUs (AMD EPYC).", "melt and quench of the insulator on the channel with PET-MAD, 10 runs (224 atoms): 685 to 1,403 s each on 16 vCPUs (AMD EPYC, Intel Xeon).", "r²SCAN relaxation of the stack in our DFT code, 10 runs (224 atoms): 160 to 587 s each on 16 vCPUs (AMD EPYC, Intel Xeon)."]}